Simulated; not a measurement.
{"formula": "BaRhB", "space_group": "P4/nmm", "property": "plasma frequency and Fermi velocity", "method": {"name": "r²SCAN+rVV10", "program": "The DFT code and BoltzTraP2 26.3.1", "known_error": "In our tests on 28 metals, its plasma frequencies missed the measured ones by 13% in the median and were mostly too high, most of all in the magnets Fe and FeSn, at 1.7 and 2.6 times the measured."}, "notes": ["BoltzTraP2 interpolated the bands from 355 irreducible k-points. The sums over the Fermi surface are at 300 K, without spin–orbit coupling. The plasma frequency is Drude's, unscreened. All electrons are taken to have one mean free path λ, which isn't calculated. Correlations that make electrons heavier are left out.", "These are the figures of the magnetic order that is given, and can change much with that order."], "caution": "Some of these results are doubtful; see the notes after them.", "values": {"plasma_frequency_eV": 1.35, "rms_fermi_velocity_1e5_m_per_s": 2.66, "resistivity_times_mean_free_path_1e-16_ohm_m2": 79.0, "lowest_plasma_frequency_eV": 0.92, "highest_plasma_frequency_eV": 1.52, "resistivity_times_mean_free_path_along_best_axis_1e-16_ohm_m2": 66.4, "resistivity_times_mean_free_path_along_worst_axis_1e-16_ohm_m2": 127}, "structure": {"origin_choice": 2, "cell": {"a": 3.906, "c": 9.63}, "sites": [["Ba", "2c", 0.25, 0.25, 0.2851], ["Rh", "2a", 0.75, 0.25, 0], ["B", "2c", 0.25, 0.25, 0.9156]], "relaxed_in": "r²SCAN+rVV10", "starting_structure": "a calculated one from the Alexandria database"}, "ground_state": {"method": "r²SCAN+rVV10", "program": "dft", "energy_above_hull_meV_per_atom": 7, "magnetic_order": "antiferromagnetic"}, "notes_on_the_results": {"notes": ["The plasma frequency is 1.52 eV in the ab plane and 0.92 along c, with a root mean square of 1.35. On their own k-mesh, these sums have 0.24 states per eV and atom at the Fermi level.", "The resistivity times λ is 66.4 × 10⁻¹⁶ Ω m² in the ab plane and 127 along c, with a harmonic mean of 79.0.", "In this method it has few carriers, whose number rests on a slight overlap of the bands, so these figures are only rough.", "The remaining notes are on the crystal's structure and ground state.", "Only some starts reach its moments, and DFT often gives such a metal moments that the real one lacks, so this one's may not be real."]}, "run_times": {"this_property": ["r²SCAN+rVV10 single point with band energies, 5 runs (6 atoms, 588 k-points, spin-polarised): from 13 s (bands at 60 k-points) to 24 s (bands at 320 k-points) on 16 vCPUs (AMD EPYC), summing to 91 s.", "BoltzTraP2, band interpolation and Boltzmann transport, 3 runs (6 atoms, 8 bands): from 4 s (60 irreducible k-points) to 5 s (355 irreducible k-points) on 4 vCPUs (Intel Xeon), summing to 13 s.", "Together these used 25 vCPU-minutes."]}}